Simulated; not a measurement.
{"formula": "Y3Mg3NiPt2", "space_group": "P-62m", "property": "electric field gradients and quadrupole couplings", "method": {"name": "r²SCAN", "program": "our DFT code", "known_error": "These runs use's own PAW data, which differ from the ground state's."}, "notes": ["The gradients are for atoms at rest. Vzz is the tensor's principal value of largest size. A coupling is the size of eQVzz/h, for the isotope's tabulated quadrupole moment Q (Stone, IAEA, INDC(NDS)-0833, 2021).", "Spin–orbit coupling is left out, which can move the gradients at and beside Pt. In our tests it moved some heavy elements' by next to nothing, and Bi's in Bi₂Se₃ by over half.", "We haven't compared a gradient at Pt with measurement, so the known error doesn't cover it."], "caution": "Some of these results are doubtful; see the notes after them.", "values": {"sites": {"Y": {"Vzz_1e21_V_per_m2": 3.22, "asymmetry": 0.27}, "Mg": {"Vzz_1e21_V_per_m2": 0.51, "asymmetry": 0.89, "isotope": "25Mg", "quadrupole_coupling_size_MHz": 2.45, "highest_NQR_line_MHz": 0.661}, "Ni": {"Vzz_1e21_V_per_m2": 1.05, "asymmetry": 0.0, "isotope": "61Ni", "quadrupole_coupling_size_MHz": 4.1, "highest_NQR_line_MHz": 2.05}, "Pt": {"Vzz_1e21_V_per_m2": 16.7, "asymmetry": 0.0, "Vzz_axis": "along c"}}}, "structure": {"cell": {"a": 7.364, "c": 3.993}, "sites": [["Y", "3f", 0.4097, 0, 0], ["Mg", "3g", 0.7603, 0, 0.5], ["Ni", "1a", 0, 0, 0], ["Pt", "2d", "1/3", "2/3", 0.5]], "relaxed_in": "r²SCAN", "starting_structure": "a guess, made by putting other elements into another crystal's structure, and relaxing or resizing it with learned potentials"}, "ground_state": {"method": "r²SCAN", "program": "our DFT code", "energy_above_hull_meV_per_atom": 13, "magnetic_order": "none"}, "notes_on_the_results": {"notes": ["By Löwdin's projections in our DFT code, Pt's d orbitals hold 9.17 electrons, and dxy + dx²−y² − (dxz + dyz)/2 − dz² is +0.04, with z along the axis of Vzz. These counts move charge from anions to cations, so they compare only between sites with like neighbours, and to about 0.03 electron. A positive imbalance makes Vzz more positive, but uneven p orbitals, which aren't counted, often outweigh it.", "The gradient at Pt is what is left of large parts that cancel.", "The gradient at Ni is less sure than the known error says. In our repeats of gradients over 0.3 × 10²¹ V/m² that passed our other checks, our DFT code's and VASP's sizes differed by over a quarter at 17 of 48 sites of Ni, against 4% of the sites of most other elements.", "At Y, Mg and Ni, a coarser mesh of k-points may change the gradient by up to a quarter, or by 0.04 × 10²¹ V/m² where it is small.", "Where the asymmetry is near 1, Vzz's sign and axis say little."]}, "run_times": {"this_property": ["Our DFT code, r²SCAN single point with electric field gradients (9 atoms, 2,541 k-points): 2.3 min on 4 vCPUs (Intel Xeon).", "Our DFT code, r²SCAN single point with electric field gradients on a coarser k-mesh as a check (9 atoms, 1,296 k-points): 71 s on 4 vCPUs (Intel Xeon).", "Our DFT code, r²SCAN single point (9 atoms, 637 k-points): 30 s on 4 vCPUs (AMD EPYC).", "Together these used 16 vCPU-minutes."]}}